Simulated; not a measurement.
{"formula": "CaY3Ag2", "space_group": "Pmc2_1", "property": "electric field gradients and quadrupole couplings", "method": {"name": "r²SCAN", "program": "dft", "known_error": "In our tests on 74 crystals, 83 quadrupole couplings of various elements lay typically 10% from the measured ones, and within 25% four times in five, though small ones can be far off."}, "notes": ["The gradients are for atoms at rest. Vzz is the tensor's principal value of largest size. A coupling is the size of eQVzz/h, for the isotope's tabulated quadrupole moment Q (Stone, IAEA, INDC(NDS)-0833, 2021). A site's number counts its element's sites in the structure's order."], "caution": "Some of these results are doubtful; see the notes after them.", "structure": {"cell": {"a": 5.047, "b": 9.074, "c": 7.298}, "sites": [["Ca", "2a", 0, 0.0717, 0], ["Y", "2a", 0, 0.3324, 0.372], ["Y", "2b", 0.5, 0.1778, 0.6679], ["Y", "2b", 0.5, 0.4313, 0.0418], ["Ag", "2a", 0, 0.3563, 0.7728], ["Ag", "2b", 0.5, 0.1498, 0.2683]], "relaxed_in": "r²SCAN", "starting_structure": "a calculated one from the Alexandria database"}, "values": {"sites": {"Ca": {"Vzz_1e21_V_per_m2": -0.26, "asymmetry": 0.91, "Vzz_axis": "at 37° to its shortest bond (to Ag)", "isotope": "43Ca", "quadrupole_coupling_size_MHz": 0.261, "highest_NQR_line_MHz": 0.051}, "Y1": {"Vzz_1e21_V_per_m2": 2.84, "asymmetry": 0.32}, "Y2": {"Vzz_1e21_V_per_m2": -2.98, "asymmetry": 0.89}, "Y3": {"Vzz_1e21_V_per_m2": -3.53, "asymmetry": 0.06}, "Ag1": {"Vzz_1e21_V_per_m2": -8.62, "asymmetry": 0.18}, "Ag2": {"Vzz_1e21_V_per_m2": 4.74, "asymmetry": 0.06}}}, "ground_state": {"method": "r²SCAN", "program": "dft", "energy_above_hull_meV_per_atom": 25, "magnetic_order": "none"}, "notes_on_the_results": {"notes": ["At Y1, Y2, Y3, Ag1 and Ag2, a coarser mesh of k-points may change the gradient by up to a quarter, or by 0.04 × 10²¹ V/m² where it is small.", "Where the asymmetry is near 1, Vzz's sign and axis say little."]}, "run_times": {"this_property": ["r²SCAN single point with electric field gradients, 2 runs (12 atoms): 19 s (280 k-points) and 29 s (540 k-points) on 16 vCPUs (AMD EPYC)."]}}